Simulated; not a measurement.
{"material": "amorphous SiO₂/largely crystalline HfO₂ with an oxide layer of 75% P and 25% Po", "family": "dipole layers between amorphous silica and largely crystalline hafnia", "design": {"dopant": "P", "codopant": "Po", "share": 25}, "added_cations_1e14_per_cm2": {"P": 5.44, "Po": 1.81}, "method": "Learned potentials made this structure. NEP89 quenched the two films, and PET-MAD relaxed them, and then, with every mass set to 25 u, melted the middle of the stack at 5000 K, held it at 3200 K for 4.5 ps, cooled it to 1400 K in 9 ps and then to 100 K, and relaxed it. r²SCAN at 500 eV (PAW, Γ point, dipole correction) then relaxed it for up to 12 steps, towards 0.12 eV/Å. Atoms tagged 0 stayed where the potentials put them, and those tagged 2 moved as one body. The undoped stacks' and crystalline oxides' values were calculated beforehand in the DFT code, with the same PAW files. A threshold shift is the vacuum step of a blank, which is the same stack with a layer of HfO₂, less this stack's. In trials with P alone, no chain of bonds joined the silica to the hafnia in 3 of 16 cells. The shift of such a cell is that of two separate faces with the oxide between them, and not of a bonded gate stack.", "check_against_measurements": "This method missed its check: for six elements, differences between mean shifts were 0.32 V off, where 0.25 was allowed and predicting no change gives 0.44. That supports a large change's direction, and not its size. The other quantities are unchecked. No measured shift was compared for P. No measured shift was compared for Po.", "limits": "There is no silicon channel, gate metal or fixed charge, and the layer was put at the interface by hand. The potentials have no explicit long-range electrostatics. PET-MAD's energies favour large dipoles more than r²SCAN's do, so it probably exaggerates differences between layers. The slab's free faces can set its gap. The melt's height is fixed by an assumed volume for each oxide, which the added thickness mostly repeats.", "note": "This is one small glass. Its step scatters from glass to glass by 0.6 to 1.2 V, depending on the layer, so only the mean of many is a prediction. A state's shares are as the DFT code divides it among the atoms, and another division would give other shares.", "zero_of_the_shifts": "The blank only adds HfO₂ to HfO₂, which should shift nothing, yet its vacuum step lies 0.26 ± 0.05 V from that of the stack with no layer, for an unknown cause. So the zero of these shifts is unsure by about that much, and those from the blank were mostly more negative than the measured ones.", "threshold_shift_of_all_cells_V": {"mean": -1.216, "standard_error": 0.086, "cells": 121, "mean_from_the_stack_with_no_layer": -0.967}, "r2SCAN": {"vacuum_step_hafnia_less_silica_eV": -0.51, "slab_gap_eV": 2.373, "highest_filled_state_shares": {"Si": 0.0, "O": 0.95, "Hf": 0.05, "P": 0.0, "Po": 0.0}, "lowest_empty_state_shares": {"Si": 0.03, "O": 0.47, "Hf": 0.0, "P": 0.01, "Po": 0.49}, "threshold_shift_V": -1.116, "largest_force_left_eV_per_angstrom": 0.104, "dopants": {"P": {"effective_coordination_number": 3.77, "oxygen_bond_angstrom": 1.532, "share_of_its_oxygens_on_Si": 0.09, "share_of_its_oxygens_on_Hf": 0.68}, "Po": {"effective_coordination_number": 3.86, "oxygen_bond_angstrom": 2.078, "share_of_its_oxygens_on_Si": 0.57, "share_of_its_oxygens_on_Hf": 0.0}}, "Si_O_Si_bridges": 45, "oxygens_on_one_Si": 6, "O_O_bonds": 0}, "structure_from_the_learned_potentials": {"cell_angstrom": [10.5, 10.5, 30.0], "elements": "Si Si O O Si O O Si O Si Si Si O O O O Si Si O O O O Si O O O O O Si O Si O O O O O Si O Si O Si O O O O O O O O O Si O Si Si Si Si O Si O O O O O Si Si O O O O O O Si O O O O O O Hf O O O O O Hf O O Hf O Hf O O Hf O O O Hf Hf O Hf Hf O O Hf O O O O Hf Hf O Hf Hf Hf O O O O Hf O O O O O O O Hf O Hf Hf O O Hf O O O O Hf Hf Hf O Hf O O O P P O O O O O O O Po O O P Po O O O O P O O O P O O P", "tags": "100111101110010111010010101001011010100111000111111010001110000100111010112212212112222221111121121222211212222121211112221111112122212121211122111111111111111111111111111", "positions_angstrom": [[6.235, 4.044, 13.644], [10.06, 7.42, 6.202], [2.42, 7.739, 7.341], [3.619, 7.95, 9.629], [0.247, 0.49, 13.379], [1.095, 3.308, 9.654], [7.203, 3.768, 10.574], [6.4, 3.985, 6.749], [5.461, 10.194, 10.417], [2.652, 1.628, 11.863], [7.892, 2.617, 11.493], [7.18, 6.887, 5.896], [9.618, 8.591, 7.254], [3.944, 0.743, 12.376], [2.889, 2.609, 8.265], [0.7, 9.525, 9.713], [10.308, 3.822, 10.46], [7.944, 4.585, 9.386], [6.654, 5.325, 5.806], [10.298, 5.282, 11.192], [2.307, 5.9, 5.545], [6.117, 7.909, 5.165], [3.969, 4.464, 11.411], [0.992, 3.598, 6.739], [4.337, 4.268, 9.846], [8.722, 7.001, 5.336], [9.699, 7.867, 10.88], [6.251, 1.048, 8.313], [8.091, 9.01, 7.619], [5.203, 4.424, 12.465], [3.432, 8.661, 8.191], [2.272, 0.955, 10.442], [1.388, 1.502, 12.871], [0.709, 1.144, 8.186], [9.395, 3.954, 9.152], [4.889, 4.062, 7.318], [9.106, 6.42, 11.153], [2.571, 5.163, 8.019], [4.986, 8.916, 5.79], [1.772, 7.936, 11.512], [1.627, 0.207, 9.161], [0.175, 9.848, 12.279], [0.806, 8.001, 5.298], [0.138, 6.085, 6.963], [6.625, 2.439, 6.168], [6.253, 9.976, 12.922], [7.512, 1.208, 10.773], [8.232, 6.405, 12.496], [9.522, 2.784, 11.468], [8.102, 6.108, 9.888], [3.284, 7.574, 11.164], [2.778, 10.134, 8.184], [0.471, 8.784, 11.13], [1.266, 2.675, 8.074], [3.678, 4.028, 8.385], [6.469, 0.862, 6.688], [3.459, 6.007, 11.534], [4.952, 10.036, 11.953], [7.256, 2.915, 12.995], [7.447, 4.266, 7.948], [7.717, 10.283, 6.632], [4.834, 8.659, 7.397], [3.55, 8.438, 5.104], [6.774, 0.269, 9.65], [1.484, 5.181, 6.794], [7.299, 7.582, 7.382], [3.015, 3.212, 11.821], [7.767, 9.579, 9.122], [9.164, 0.937, 13.556], [5.354, 0.035, 5.763], [4.265, 8.544, 12.064], [2.321, 7.546, 5.726], [6.747, 5.421, 14.356], [10.451, 4.446, 20.844], [3.601, 4.316, 24.845], [6.046, 7.81, 24.893], [6.001, 0.036, 19.128], [6.366, 6.058, 23.081], [7.483, 0.81, 23.361], [5.966, 6.118, 19.632], [3.645, 6.055, 22.884], [9.092, 10.244, 16.159], [2.429, 7.549, 21.265], [8.9, 9.558, 22.884], [7.484, 4.31, 23.367], [8.854, 7.811, 24.841], [3.6, 0.811, 24.836], [2.235, 7.808, 23.362], [6.041, 0.806, 24.886], [9.294, 5.846, 17.855], [2.543, 0.855, 21.238], [1.188, 6.197, 15.702], [9.464, 9.544, 20.882], [7.812, 8.191, 21.175], [8.848, 0.812, 24.837], [2.477, 4.309, 21.185], [3.043, 9.334, 20.725], [10.148, 6.058, 24.47], [3.046, 10.359, 18.928], [2.235, 4.31, 23.367], [4.9, 9.556, 24.464], [6.365, 2.56, 23.078], [1.12, 9.559, 23.082], [2.68, 6.067, 17.182], [0.745, 0.073, 14.906], [6.045, 4.305, 24.896], [9.296, 6.78, 15.974], [8.894, 2.564, 22.884], [4.897, 6.057, 24.472], [2.231, 0.81, 23.365], [3.644, 2.566, 22.886], [6.476, 4.114, 19.517], [7.486, 7.808, 23.366], [1.31, 4.278, 19.449], [1.116, 6.058, 23.075], [10.058, 1.001, 20.826], [4.97, 4.363, 21.01], [8.43, 7.354, 18.67], [9.206, 2.989, 20.628], [8.852, 4.316, 24.842], [3.648, 9.556, 22.88], [1.114, 2.559, 23.075], [2.592, 2.468, 19.195], [7.726, 2.007, 19.166], [0.107, 2.668, 19.032], [7.534, 3.959, 21.233], [1.126, 0.936, 19.395], [0.849, 9.43, 20.147], [10.147, 9.558, 24.471], [4.078, 6.202, 20.748], [0.796, 7.806, 24.892], [0.791, 0.81, 24.894], [4.897, 2.559, 24.471], [4.711, 8.211, 20.36], [0.795, 4.306, 24.892], [3.169, 5.583, 19.034], [3.604, 7.809, 24.835], [4.399, 1.031, 18.124], [10.146, 2.559, 24.469], [6.745, 7.954, 19.465], [5.17, 2.383, 19.463], [3.752, 2.762, 20.856], [6.371, 9.557, 23.073], [8.894, 6.06, 22.884], [6.022, 8.203, 17.534], [0.106, 10.07, 16.237], [0.07, 7.284, 15.327], [7.407, 0.649, 21.201], [0.687, 0.28, 17.429], [4.098, 4.999, 16.171], [4.172, 2.497, 16.75], [5.307, 8.2, 15.125], [9.823, 4.237, 16.435], [8.033, 8.564, 14.321], [6.638, 7.295, 13.465], [0.137, 7.685, 13.93], [0.71, 5.967, 18.39], [4.931, 8.58, 16.554], [7.605, 0.021, 14.534], [8.338, 10.023, 19.228], [8.383, 4.463, 18.9], [0.517, 8.543, 16.331], [6.062, 4.032, 17.367], [7.324, 0.628, 19.667], [5.554, 3.301, 14.947], [3.606, 7.837, 16.942], [1.766, 4.078, 17.03], [0.716, 4.122, 15.912], [1.036, 3.591, 14.6], [4.717, 10.119, 16.636], [4.977, 3.744, 16.357]]}, "structure_after_r2SCAN": {"cell_angstrom": [10.5, 10.5, 30.0], "elements": "Si Si O O Si O O Si O Si Si Si O O O O Si Si O O O O Si O O O O O Si O Si O O O O O Si O Si O Si O O O O O O O O O Si O Si Si Si Si O Si O O O O O Si Si O O O O O O Si O O O O O O Hf O O O O O Hf O O Hf O Hf O O Hf O O O Hf Hf O Hf Hf O O Hf O O O O Hf Hf O Hf Hf Hf O O O O Hf O O O O O O O Hf O Hf Hf O O Hf O O O O Hf Hf Hf O Hf O O O P P O O O O O O O Po O O P Po O O O O P O O O P O O P", "tags": "100111101110010111010010101001011010100111000111111010001110000100111010112212212112222221111121121222211212222121211112221111112122212121211122111111111111111111111111111", "positions_angstrom": [[6.243, 3.829, 13.602], [10.06, 7.42, 6.202], [2.42, 7.739, 7.341], [3.647, 7.918, 9.612], [0.243, 0.259, 13.38], [1.126, 3.296, 9.645], [7.223, 3.676, 10.577], [6.4, 3.985, 6.749], [5.478, 10.164, 10.426], [2.642, 1.536, 11.884], [7.937, 2.516, 11.469], [7.18, 6.887, 5.896], [9.618, 8.591, 7.254], [3.96, 0.687, 12.358], [2.889, 2.609, 8.265], [0.704, 9.484, 9.686], [10.323, 3.716, 10.462], [7.962, 4.485, 9.389], [6.654, 5.325, 5.806], [10.334, 5.176, 11.162], [2.307, 5.9, 5.545], [6.117, 7.909, 5.165], [3.942, 4.378, 11.425], [0.992, 3.598, 6.739], [4.319, 4.217, 9.858], [8.722, 7.001, 5.336], [9.742, 7.73, 10.786], [6.251, 1.048, 8.313], [8.091, 9.01, 7.619], [5.192, 4.256, 12.45], [3.432, 8.661, 8.191], [2.255, 0.923, 10.439], [1.405, 1.249, 12.886], [0.709, 1.144, 8.186], [9.377, 3.771, 9.163], [4.889, 4.062, 7.318], [9.145, 6.303, 11.13], [2.571, 5.163, 8.019], [4.986, 8.916, 5.79], [1.812, 7.891, 11.474], [1.612, 0.19, 9.155], [0.072, 9.662, 12.25], [0.806, 8.001, 5.298], [0.138, 6.085, 6.963], [6.625, 2.439, 6.168], [6.265, 9.958, 12.966], [7.57, 1.121, 10.741], [8.232, 6.237, 12.436], [9.566, 2.673, 11.478], [8.152, 6.004, 9.855], [3.327, 7.526, 11.15], [2.778, 10.134, 8.184], [0.479, 8.68, 11.069], [1.266, 2.675, 8.074], [3.678, 4.028, 8.385], [6.469, 0.862, 6.688], [3.524, 5.96, 11.548], [4.99, 9.991, 11.971], [7.301, 2.762, 12.955], [7.447, 4.266, 7.948], [7.717, 10.283, 6.632], [4.834, 8.659, 7.397], [3.55, 8.438, 5.104], [6.772, 0.235, 9.638], [1.484, 5.181, 6.794], [7.299, 7.582, 7.382], [2.956, 3.138, 11.826], [7.758, 9.544, 9.118], [9.177, 0.717, 13.647], [5.354, 0.035, 5.763], [4.318, 8.485, 12.048], [2.321, 7.546, 5.726], [6.736, 5.208, 14.314], [10.523, 3.776, 20.72], [3.668, 3.644, 24.687], [6.113, 7.138, 24.735], [6.096, -0.57, 18.894], [6.432, 5.386, 22.923], [7.549, 0.138, 23.203], [6.034, 5.493, 19.503], [3.712, 5.383, 22.727], [9.154, 9.786, 16.104], [2.506, 6.883, 21.101], [8.966, 8.886, 22.726], [7.55, 3.637, 23.209], [8.92, 7.138, 24.684], [3.666, 0.139, 24.678], [2.301, 7.135, 23.205], [6.108, 0.134, 24.728], [9.302, 5.226, 17.657], [2.604, 0.212, 21.078], [1.118, 5.671, 15.56], [9.533, 8.879, 20.726], [7.878, 7.536, 20.975], [8.914, 0.14, 24.679], [2.543, 3.634, 21.016], [3.114, 8.675, 20.58], [10.214, 5.386, 24.312], [3.155, 9.716, 18.801], [2.301, 3.637, 23.209], [4.966, 8.884, 24.306], [6.431, 1.888, 22.921], [1.186, 8.887, 22.925], [2.664, 5.528, 17.105], [0.784, -0.351, 14.821], [6.112, 3.633, 24.738], [9.236, 6.316, 15.772], [8.96, 1.891, 22.727], [4.963, 5.385, 24.314], [2.298, 0.138, 23.207], [3.711, 1.894, 22.728], [6.561, 3.502, 19.397], [7.553, 7.136, 23.208], [1.349, 3.647, 19.309], [1.182, 5.386, 22.918], [10.133, 0.335, 20.696], [5.035, 3.725, 20.862], [8.408, 6.753, 18.396], [9.29, 2.314, 20.498], [8.918, 3.644, 24.684], [3.714, 8.884, 22.722], [1.181, 1.887, 22.917], [2.711, 1.805, 18.997], [7.832, 1.372, 19.002], [0.205, 2.019, 18.901], [7.619, 3.29, 21.08], [1.22, 0.282, 19.292], [0.919, 8.769, 19.981], [10.213, 8.886, 24.314], [4.158, 5.564, 20.615], [0.863, 7.134, 24.734], [0.857, 0.138, 24.736], [4.963, 1.887, 24.314], [4.779, 7.58, 20.213], [0.861, 3.634, 24.735], [3.204, 4.989, 18.898], [3.67, 7.137, 24.677], [4.43, 0.472, 17.993], [10.212, 1.887, 24.312], [6.778, 7.338, 19.286], [5.271, 1.754, 19.334], [3.828, 2.118, 20.711], [6.437, 8.885, 22.915], [8.96, 5.388, 22.726], [5.932, 7.566, 17.371], [0.158, 9.563, 16.124], [0.008, 6.801, 15.136], [7.461, -0.014, 21.021], [0.816, -0.333, 17.326], [4.168, 4.524, 16.153], [4.283, 1.97, 16.596], [5.199, 7.64, 14.96], [9.861, 3.78, 16.159], [7.946, 8.31, 14.272], [6.592, 7.025, 13.388], [0.131, 7.187, 13.739], [0.708, 5.345, 18.266], [4.863, 8.027, 16.41], [7.632, -0.238, 14.581], [8.438, 9.396, 19.059], [8.478, 3.856, 18.753], [0.526, 8.025, 16.123], [6.158, 3.494, 17.257], [7.412, -0.009, 19.486], [5.609, 2.956, 14.832], [3.51, 7.337, 16.771], [1.796, 3.608, 16.716], [0.755, 3.86, 15.595], [1.05, 3.409, 14.245], [4.744, 9.574, 16.466], [5.036, 3.264, 16.274]]}, "run_times": ["melt and quench of 2 cells with the learned potential PET-MAD, 64 runs (171 atoms): 2,550 to 6,141 s each on 4 vCPUs (AMD EPYC, Intel Xeon).", "r²SCAN relaxation, 126 runs (171 atoms): 370 to 3,231 s each on 16 vCPUs (AMD EPYC, Intel Xeon).", "HSE06 single point, 4 runs (171 atoms): 713 to 1,000 s each on 16 vCPUs (AMD EPYC)."]}